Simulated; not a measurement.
{"formula": "Ti3BrCl7", "space_group": "P1", "property": "effective masses", "method": {"name": "r²SCAN+U+rVV10 without spin–orbit coupling or phonons, as the bare bands' conductivity masses, averaged over each edge's carriers at 300 K", "program": "The DFT code and BoltzTraP2 26.3.1"}, "notes": ["A carrier's mass is the harmonic mean over directions.", "The distance to the next band is the least at one k-point, among the states within 0.1 eV of the edge.", "The moments are held in their order, which a real crystal may have lost at 300 K. Another order, even of nearly the same energy, can halve or double a heavy mass.", "Values are capped at 50 mₑ. A heavier mass is only rough, and the interpolation's noise can make it far too light.", "These masses can depend strongly on the U, and with the same U two codes differed by a quarter in one of our tests. Real carriers in such a crystal may hop as small polarons, which are left out.", "The remaining notes are on the crystal's structure and ground state.", "In our tests on five chlorides and bromides, the gap in r²SCAN with a U was up to 1.5 eV too narrow.", "r²SCAN+U+rVV10 can choose the wrong magnetic order, or give one to a crystal that really has none.", "With a U, an order of the d orbitals can distort a crystal far more than it really does."], "caution": "Some of these results are doubtful; see the notes after them.", "structure": {"cell": {"a": 5.943, "b": 7.085, "c": 7.153, "alpha": 60.85, "beta": 89.98, "gamma": 89.83}, "sites": [["Ti", "1a", 0, 0, 0], ["Ti", "1a", 0.0005, 0.0129, 0.4933], ["Ti", "1a", 0.9984, 0.5266, 0.995], ["Br", "1a", 0.7266, 0.183, 0.1648], ["Cl", "1a", 0.221, 0.3402, 0.8498], ["Cl", "1a", 0.2234, 0.3449, 0.3261], ["Cl", "1a", 0.2288, 0.8502, 0.3348], ["Cl", "1a", 0.2527, 0.8467, 0.8204], ["Cl", "1a", 0.7598, 0.679, 0.1563], ["Cl", "1a", 0.7716, 0.6865, 0.6674], ["Cl", "1a", 0.773, 0.1636, 0.665]], "relaxed_in": "r²SCAN+U+rVV10 (U = 1.4 eV on Ti)", "starting_structure": "a calculated one from the Alexandria database"}, "values": {"electron_mass_mₑ": "over 50", "electron_masses_by_direction_mₑ": {"at 9° from b": 28, "at 24° from [11−1]": "over 50", "at 23° from the normal to the bc plane": "over 50"}, "electron_mass_within_layers_mₑ": "over 50", "electron_density_of_states_mass_mₑ": 21, "effective_density_of_conduction_states_at_300_K_per_cm3": 2.4e+21, "distance_to_the_next_conduction_band_of_its_spin_eV": 0.04, "hole_mass_mₑ": 24, "hole_masses_by_direction_mₑ": {"at 2° from b": 8.7, "at 2° from the normal to the ab plane": "over 50", "along a": "over 50"}, "hole_mass_within_layers_mₑ": 16, "hole_density_of_states_mass_mₑ": 15, "effective_density_of_valence_states_at_300_K_per_cm3": 1.5e+21, "distance_to_the_next_valence_band_of_its_spin_eV": 0.15}, "ground_state": {"method": "r²SCAN+U+rVV10", "program": "dft", "energy_above_hull_meV_per_atom": 7, "magnetic_order": "antiferromagnetic"}, "notes_on_the_results": {"notes": ["Electrons: 28.5 mₑ at 9° from b, 190 at 24° from [11−1] and 720 at 23° from the normal to the bc plane, with a harmonic mean of 72. Within the layers the mass runs from 28.5 mₑ at 9° from b to 210 at 9° from the normal to the ab plane, with a harmonic mean of 50, or 36.3 with the heavier counted as 50. Their density-of-states mass, with all bands and valleys, is 20.9 mₑ. At the edge's own wavevector, the next band of its spin lies 0.08 eV higher. Among the states within 0.1 eV of the edge, that vertical distance falls to about 0.04 eV.", "Holes: 8.65 mₑ at 2° from b, 120 at 2° from the normal to the ab plane and 2500 along a, with a harmonic mean of 24.1. Within the layers the mass runs from 8.65 mₑ at 2° from b to 120 at 2° from the normal to the ab plane, with a harmonic mean of 16.1, or 14.8 with the heavier counted as 50. Their density-of-states mass, with all bands and valleys, is 15.4 mₑ. At the edge's own wavevector, the next band of its spin lies 0.19 eV lower. Among the states within 0.1 eV of the edge, that vertical distance falls to about 0.15 eV.", "The magnetic cell is twice as large as the crystal's primitive cell. That folds the bands, so the next band can be the same one, brought from another wavevector.", "The remaining notes are on the crystal's structure and ground state.", "The crystal's relaxation began in space group P3m1 with 11 atoms in the primitive cell, and didn't keep that symmetry.", "Against the structure on which the magnetic orders were first compared, the lowest one's relaxation strains the crystal by up to 1.1% and shifts atoms by up to 0.13 Å."], "on_the_method": {"known_error": "We have no test on magnets or on bands as narrow as its electrons' and holes', whose masses depend strongly on the functional and the U, and whose real carriers often hop as small polarons."}}, "run_times": {"this_property": ["r²SCAN+U+rVV10 single point with band energies, 4 runs (22 atoms, 80 k-points, spin-polarised): from 52 s (bands at 61 k-points) to 3.8 min (bands at 320 k-points) on 16 vCPUs (AMD EPYC), summing to 10 min.", "BoltzTraP2, band interpolation and Boltzmann transport (22 atoms, 12 bands, 305 irreducible k-points): 4 s on 4 vCPUs (Intel Xeon).", "Together these used 2.7 vCPU-hours."]}}